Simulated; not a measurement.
{"guest": "Pt", "face": "IrSi(011)", "about": "Pt in place of Ir, from the face inwards. That bears on whether it gathers at the face of a growing film of IrSi, or is buried in it. The face was cut from the crystal with a = 5.56, b = 3.29, c = 6.27 Å, with Si outermost.", "method": "Plane-wave PAW DFT in VASP 6.6.1, with its usual datasets at 450 eV. rev-vdW-DF2 made the structures, from the proposals of the learned potential PET-MAD. RPBE, BEEF-vdW and r²SCAN+rVV10 are single points on those, with all lengths scaled to each one's own lattice. The face is an ideal one, in a small cell with no other defect, and energies are electronic unless they say otherwise. The slab is Ir32Si32, 10.3 Å thick with its lowest 20 atoms held, in a cell of 0.79 nm² by 24.1 Å. Its k-mesh is 3×3 for structures and 4×4 shifted for energies, which are extrapolated from a Gaussian smearing of 0.2 eV, and have a dipole correction. The slab's runs have no spin, and each state was tested for a magnet from one start in rev-vdW-DF2. Against rev-vdW-DF2's, lengths are +0.6% in RPBE, +0.3% in BEEF-vdW, -0.5% in r²SCAN+rVV10. The guest is counted from solid Pt, and the atom that it replaces from solid Ir, which needn't be in equilibrium with this compound.", "search": "One Ir atom was replaced in each of 3 of its planes. At each site, PET-MAD relaxed 32 starts up to 1.5 Å off the site, and DFT the lowest one or two that stayed within 2.4 Å of it and left the other atoms on theirs. Any structure in which whole planes of the film had slid was set aside, even if lower, since these values are for the unfaulted film. The guest may be lower between the atoms, on top of the face, or where a neighbour has filled the site, none of which is sought here, and nor is any barrier.", "known_errors": ["Our check against measurements, mostly quoted ones, had only lone atoms in pure metals, with no halogen and only two on a lattice site. It added the interstitials' zero-point energies. For the deepest H's energy against the enthalpy of solution in the bulk, in 14 cases (H), rev-vdW-DF2 was off by a mean 0.11 eV (24% of their mean size), and by 21% in the changes between them, which met our mark. The first figure is 42% in RPBE, 52% in BEEF-vdW and 23% in r²SCAN+rVV10. For the face's state against the deepest, beside the enthalpy of segregation, in 15 cases (C, S, Si and H), rev-vdW-DF2 was off by a mean 0.29 eV (23% of their mean size), and by 56% in the changes between them, which missed our mark. The first figure is 25% in RPBE, 25% in BEEF-vdW and 30% in r²SCAN+rVV10. Those on a lattice site were off by 0.70 eV (50%) and 0.75 eV (79%), against measurements that we had marked beforehand as weak.", "In random samples, the differences between a case's states and tops moved by a mean 0.01 eV (1% of their mean size) and at most 0.10 eV, in 174 cases, with two more k-points each way in rev-vdW-DF2. Lone atoms' formation energies then moved by a mean 0.01 eV (1% of their mean size) and at most 0.14 eV, in 171 cases. The Bader charges' grid wasn't tested.", "Our DFT code, a second code with its own datasets, differed on the energies between states and tops by a mean 0.02 eV (1% of their mean size) and at most 0.14 eV, in 122 cases, and in r²SCAN+rVV10 by a mean 0.02 eV (1% of their mean size) and at most 0.15 eV, in 122 cases. It didn't repeat the formation energies.", "On lattice sites, a larger slab moved those differences in rev-vdW-DF2 by a mean 0.11 eV (13% of their mean size) and at most 0.53 eV, in 18 cases, and the formation energies by a mean 0.09 eV (5% of their mean size) and at most 0.59 eV, in 20 cases.", "Between the atoms, a larger slab moved those differences in rev-vdW-DF2 by a mean 0.08 eV (4% of their mean size) and at most 0.37 eV, in 9 cases, and the formation energies by a mean 0.05 eV (4% of their mean size) and at most 0.20 eV, in 9 cases.", "With three times the starts, on the same potential, 1 of 119 states and 1 of 15 tops were new or over 0.05 eV lower."], "sites": [{"site_under_the_outermost_atoms_Å": 0.6, "the_guest_lies": "in the site", "formation_energy_eV": {"rev-vdW-DF2": -0.46, "RPBE": -0.41, "BEEF-vdW": -0.33, "r²SCAN+rVV10": -0.42, "range": "0.13 eV, 32% of their mean size", "signs": "agree"}, "energy_over_that_at_3.5_Å_eV": {"rev-vdW-DF2": -0.15, "RPBE": -0.13, "BEEF-vdW": -0.17, "r²SCAN+rVV10": -0.14, "range": "0.04 eV, 27% of their mean size", "signs": "agree"}, "in_rev-vdW-DF2": {"move_off_the_site_Å": 0.1, "height_over_the_clean_face's_outermost_atoms_Å": -0.52, "nearest_neighbours_Å": {"Si": [2.43, 2.45, 2.46, 2.47, 2.49], "Ir": [2.81, 2.84]}, "bader_charge_e": -1.06, "largest_move_of_a_film_atom_Å": 0.13, "it_and_its_neighbours_Å": "Pt 0.00 0.00 -0.52; Si 0.95 -2.16 0.06; Si -0.39 -1.12 -2.66; Si -0.19 2.24 -1.52; Si -2.34 -0.54 0.06; Si 2.23 -0.46 -1.51; Ir -1.28 -2.49 -0.79; Ir 2.13 1.85 -0.79"}}, {"site_under_the_outermost_atoms_Å": 0.8, "the_guest_lies": "in the site", "formation_energy_eV": {"rev-vdW-DF2": -0.52, "RPBE": -0.49, "BEEF-vdW": -0.41, "r²SCAN+rVV10": -0.49, "range": "0.11 eV, 23% of their mean size", "signs": "agree"}, "energy_over_that_at_3.5_Å_eV": {"rev-vdW-DF2": -0.2, "RPBE": -0.2, "BEEF-vdW": -0.25, "r²SCAN+rVV10": -0.22, "range": "0.05 eV, 23% of their mean size", "signs": "agree"}, "in_rev-vdW-DF2": {"move_off_the_site_Å": 0.21, "height_over_the_clean_face's_outermost_atoms_Å": -0.66, "nearest_neighbours_Å": {"Si": [2.41, 2.45, 2.47, 2.48, 2.69], "Ir": [2.81, 2.83]}, "bader_charge_e": -0.95, "largest_move_of_a_film_atom_Å": 0.13, "it_and_its_neighbours_Å": "Pt 0.00 0.00 -0.66; Si -2.25 0.49 0.06; Si 2.25 0.46 -1.51; Si -0.95 2.11 -1.54; Si 0.11 -2.37 0.05; Si -1.24 -1.28 -2.67; Ir -2.12 -1.84 -0.55; Ir 1.29 2.51 -0.57"}}, {"site_under_the_outermost_atoms_Å": 3.5, "the_guest_lies": "in the site", "formation_energy_eV": {"rev-vdW-DF2": -0.31, "RPBE": -0.28, "BEEF-vdW": -0.16, "r²SCAN+rVV10": -0.27, "range": "0.15 eV, 59% of their mean size", "signs": "agree"}, "in_rev-vdW-DF2": {"move_off_the_site_Å": 0.21, "height_over_the_clean_face's_outermost_atoms_Å": -3.43, "nearest_neighbours_Å": {"Si": [2.41, 2.45, 2.5, 2.51, 2.62, 2.66], "Ir": [2.81, 2.81]}, "bader_charge_e": -1.05, "largest_move_of_a_film_atom_Å": 0.22, "it_and_its_neighbours_Å": "Pt 0.00 0.00 -3.43; Si 0.93 0.57 -5.58; Si 2.24 -0.44 -2.56; Si -0.12 2.35 -2.59; Si 0.94 -2.07 -4.48; Si -2.36 -0.43 -4.48; Si -1.01 -1.44 -1.43; Ir 2.06 1.89 -3.64; Ir -1.34 -2.46 -3.63"}}], "run_times": ["a search with the learned potential PET-MAD, 4 runs (64 atoms): 48 to 86 s each on 16 vCPUs (AMD EPYC).", "rev-vdW-DF2 single point on a slab in our DFT code, 4 runs (64 atoms): 25 to 42 s each on 16 vCPUs (AMD EPYC).", "r²SCAN+rVV10 single point on a slab in our DFT code, 4 runs (64 atoms): 75 to 110 s each on 16 vCPUs (AMD EPYC)."]}